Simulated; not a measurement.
{"formula": "Ti3Mo", "space_group": "Fm-3m", "property": "Bader charges", "method": {"name": "r²SCAN, with Bader's analysis of the density", "program": "our DFT code", "known_error": "In our tests on over 100 crystals, our DFT code's and VASP's mean charges of an element differed by 0.01 e in the median, and by about 0.3 e at most, in perchlorates, where our DFT code's match a calculation with all the electrons."}, "notes": ["Sites are numbered by element in the order of the structure's list, and are given only where an element's atoms differ by 0.05 e or more.", "A Bader charge is not an oxidation state: in a salt it's usually smaller, and in an alloy it also counts how the atoms share the space.", "Our own script averages the atoms' charges, and gives any maximum of the density on a bond between two like atoms of a non-metal or metalloid to those atoms.", "Electrons between the atoms, as in an electride, count as an atom's unless the density has a maximum there.", "The remaining notes are on the crystal's structure and ground state.", "r²SCAN can give a metal moments that are too large, or that the real one lacks, and can choose the wrong order."], "caution": "The crystal's structure or ground state is in some doubt; see the notes after the results.", "values": {"mean_charges_e": {"Ti": 0.75, "Mo": -2.24}, "charges_of_unlike_sites_e": {"Ti1": 0.62, "Ti2": 0.81}, "mean_basin_volumes_Å3": {"Ti": 12.8, "Mo": 27.6}}, "structure": {"cell": {"a": 6.419}, "sites": [["Ti", "4a", 0, 0, 0], ["Ti", "8c", 0.25, 0.25, 0.25], ["Mo", "4b", 0.5, 0.5, 0.5]], "relaxed_in": "r²SCAN", "starting_structure": "a calculated one from the Open Quantum Materials Database"}, "ground_state": {"method": "r²SCAN", "program": "our DFT code", "energy_above_hull_meV_per_atom": 57, "magnetic_order": "ferrimagnetic"}, "notes_on_the_results": {"notes": ["The remaining notes are on the crystal's structure and ground state.", "Another structure of this formula, one built by analogy with a form of Zr₃Mo, in space group Immm, lies 37 meV per atom below the crystal."]}, "run_times": {"this_property": ["Our DFT code, r²SCAN single point with Bader charges (4 atoms, 15×15×15 k-mesh, spin-polarised): 44 s on 4 vCPUs (Intel Xeon)."]}}